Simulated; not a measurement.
{"title": "The resistivity that dilute F adds to Cu", "method": "Plane-wave PAW DFT in our DFT code, at 570 eV with a Fermi–Dirac smearing of 0.1 eV. In a small cell of 64 sites, r²SCAN relaxed each defect from one or more shaken starts with no symmetry, and the lowest end was searched for lower electronic and magnetic states in each functional but LAK, which is run without spin, and only where r²SCAN finds no moment. A moment that gains under 0.01 eV is dropped. That form, and up to two within 0.2 eV of it, were then relaxed with their symmetry held in a large cell of 216 sites at the crystal's own lattice, which chose between them. The resistivity is that of a lone defect in the infinite metal, to all orders in the large cell's self-consistent potential (on 3×3×3 k-points), and is averaged over its equivalent sites and orientations. One at.% is one defect for each 100 of the crystal's atoms. PBEsol, RPBE and LAK take the same structure, scaled to their own volume of the crystal. It's the cold, dilute limit, with no phonons, clusters or Kondo effect, and with no spin–orbit coupling unless that is named.", "our tests": "In our r²SCAN tests on about ten symmetric defects in six good metals, a denser mesh or a smearing of 0.04 eV changed the resistivity by at most 2%, and a cell of half the size by at most 4% (or 5% for one very weak scatterer). On 28 impurities' places, about twice as many fresh starts of the same kinds found nothing lower by more than about 0.01 eV, but other kinds of start often did. The functionals' spread is no bound on the error. Every guest between the sites also had a separate search, which began with it in a host atom's place. That found a lower form for about one in twelve, all in compounds, and their records give that form or tell of it. About half of all the guests between the sites also had a wider search in VASP, which led to a form lower than ours for about 4% of them, so some of the rest probably have one too. Where H, B, C, N, O, F, P, S, Cl or Ar stands for a host atom, it was also searched from farther off that site. That found a lower form or pair at about one site in five, as their records say. Other guests had that search only in a few roomy hosts. About 600 of the searched sites also had a wider search in VASP, which led to a still lower form or pair at about 4% of them, so some of the rest probably have one too.", "lab check": "This method passed its lab check on elemental metals. The main method differed from the measured residual resistivities of 67 solutes and vacancies, in 12 elemental metals, by 30% on average, where our limit for passing is 35%. The 6 vacancies were off by a factor of 1.6 on average (5 too high), and the 12 solutes in cobalt by a factor of 1.6 on average (11 too low). The worst was a magnetic solute, too low by a factor of 4.9 in r²SCAN, but within a quarter in three other functionals. The main method differed from 6 less certain values, among them Ru's only two, by a factor of 2.3 on average. We found no measurement for Rh, Ir or a compound.", "host": {"formula": "Cu", "structure": "fcc", "space group": "Fm-3m (225)", "a, b and c in r²SCAN, Å": [3.576, 3.576, 3.576]}, "defects": [{"defect": "F between the sites", "the added resistivity in the dilute limit, in µΩ·cm per at.%, as a mean over directions": {"r²SCAN": 4.21, "PBEsol": 4.01, "RPBE": 4.04, "LAK": 4.34}, "the methods' range, as % of their mean": 8, "that resistivity from the small cell, in r²SCAN": {"relaxed": 4.06}, "the relaxed defect, in r²SCAN": {"nearest atoms' distances from it, Å (and those of their sites in the perfect crystal)": ["4 Cu at 1.93 (1.55)"], "largest move of a host atom, Å": 0.38, "swelling of the crystal at a fixed number of sites, Å³, from the stress": 17.1, "Bader charge, e": -0.76}, "search": {"starts": 3, "of which ended in this form": 1, "next lowest ends, in r²SCAN": [{"eV higher, in the large cell": 0.01, "nearest atoms": {"Cu": 6}, "shortest distance, Å": 2.06}]}, "doubts": ["Some of these results are doubtful; see the notes after them."], "notes_on_the_results": {"doubts": ["Another form lies within 0.04 eV, and may be the real one."]}}, {"defect": "F on the Cu site", "the added resistivity in the dilute limit, in µΩ·cm per at.%, as a mean over directions": {"r²SCAN": 5.13, "PBEsol": 5.04, "RPBE": 5.0, "LAK": 5.23}, "the methods' range, as % of their mean": 5, "that resistivity from the small cell, in r²SCAN": {"relaxed": 5.14, "with the host's atoms left on their sites": 5.12}, "the relaxed defect, in r²SCAN": {"nearest atoms' distances from it, Å (and those of their sites in the perfect crystal)": ["4 Cu at 2.31 (2.27)", "4 Cu at 2.59 (2.56)", "4 Cu at 2.83 (2.82)"], "largest move of a host atom, Å": 0.05, "distance from the site's middle, Å": 0.39, "swelling of the crystal at a fixed number of sites, Å³, from the stress": 1.3, "Bader charge, e": -0.75}, "search": {"starts": 5, "of which ended in this form": 3, "next lowest ends, in r²SCAN": [{"eV higher, in the large cell": 0.0, "nearest atoms": {"Cu": 9}, "shortest distance, Å": 2.27}]}, "doubts": ["Some of these results are doubtful; see the notes after them."], "notes_on_the_results": {"doubts": ["Another form lies within 0.04 eV, and may be the real one."]}}], "where it sits": {"about": "Each place's energy over the lowest one's, in eV, with any host atom that it replaces returned to the crystal. Vibrations are left out, and this doesn't say how much dissolves.", "between the sites": {"r²SCAN": 0.89, "PBEsol": 0.98, "RPBE": 0.86}, "on the Cu site": {"r²SCAN": 0.0, "PBEsol": 0.0, "RPBE": 0.0}}, "series": ["The resistivity of F between the sites in conductors for wiring", "The resistivity of foreign atoms between the sites of Cu", "The resistivity of F in place of an atom in conductors for wiring", "The resistivity of foreign atoms on the Cu site of Cu"], "structures, in r²SCAN": {"crystal": {"primitive vectors, Å": [[0.0, 1.7879, 1.7879], [1.7879, 0.0, 1.7879], [1.7879, 1.7879, 0.0]], "atoms, Å": ["Cu 0 0 0"], "supercell, in primitive vectors": [[6, 0, 0], [0, 6, 0], [0, 0, 6]]}, "F between the sites": {"place in the crystal, Å": [0.894, 0.894, 0.894], "nearest atoms, from there": ["F 0 0 0", "Cu -1.113 -1.113 -1.113", "Cu 1.113 1.113 -1.113", "Cu 1.113 -1.113 1.113", "Cu -1.113 1.113 1.113", "Cu 2.711 0.905 0.905", "Cu -0.905 -2.711 0.905", "Cu -0.905 0.905 -2.711", "Cu 0.905 2.711 0.905", "Cu -2.711 -0.905 0.905", "Cu 0.905 0.905 2.711", "Cu -0.905 -0.905 2.711", "Cu -2.711 0.905 -0.905", "Cu -0.905 2.711 -0.905", "Cu 0.905 -0.905 -2.711", "Cu 0.905 -2.711 -0.905", "Cu 2.711 -0.905 -0.905"]}, "F on the Cu site": {"place in the crystal, Å": [0.0, 0.0, 0.0], "nearest atoms, from there": ["F 0 -0.392 0", "Cu 1.791 1.796 0", "Cu 0 1.796 -1.791", "Cu 0 1.796 1.791", "Cu -1.791 1.796 0", "Cu 1.807 0.011 1.807", "Cu -1.807 0.011 -1.807", "Cu -1.807 0.011 1.807", "Cu 1.807 0.011 -1.807", "Cu -1.826 -1.812 0", "Cu 0 -1.812 1.826", "Cu 0 -1.812 -1.826", "Cu 1.826 -1.812 0", "Cu 0 3.566 0", "Cu 0 0.004 3.573", "Cu -3.573 0.004 0", "Cu 3.573 0.004 0", "Cu 0 0.004 -3.573", "Cu 0 -3.594 0"]}}, "run_times": ["r²SCAN relaxation of the perfect crystal in our DFT code (1 atoms): 4 s on 8 vCPUs (AMD EPYC).", "r²SCAN relaxations from several starts, without symmetry, in our DFT code, 2 runs (64 to 65 atoms): 960 to 1,464 s each on 16 vCPUs (AMD EPYC).", "r²SCAN relaxation in our DFT code, 4 runs (216 to 217 atoms): 76 to 247 s each on 16 vCPUs (AMD EPYC).", "r²SCAN search for lower electronic states in our DFT code, 2 runs (64 to 65 atoms): 351 to 387 s each on 16 vCPUs (AMD EPYC).", "PBEsol stresses of the perfect crystal, for its volume, in our DFT code (1 atoms): 5 s on 8 vCPUs (AMD EPYC).", "PBEsol search for lower electronic states in our DFT code, 2 runs (64 to 65 atoms): 117 to 140 s each on 16 vCPUs (AMD EPYC).", "RPBE stresses of the perfect crystal, for its volume, in our DFT code (1 atoms): 6 s on 8 vCPUs (AMD EPYC).", "RPBE search for lower electronic states in our DFT code, 2 runs (64 to 65 atoms): 129 to 165 s each on 16 vCPUs (AMD EPYC).", "r²SCAN residual resistivity in our DFT code, 5 runs (64 to 217 atoms): 38 to 429 s each on 16 vCPUs (AMD EPYC).", "PBEsol residual resistivity in our DFT code, 2 runs (216 to 217 atoms): 215 to 294 s each on 16 vCPUs (AMD EPYC).", "RPBE residual resistivity in our DFT code, 2 runs (216 to 217 atoms): 286 to 294 s each on 16 vCPUs (AMD EPYC).", "LAK stresses of the perfect crystal, for its volume, in our DFT code (1 atoms): 6 s on 8 vCPUs (AMD EPYC).", "LAK residual resistivity in our DFT code (217 atoms): 372 s on 16 vCPUs (AMD EPYC).", "r²SCAN single point on the perfect supercell in our DFT code, 2 runs (64 to 216 atoms): 12 to 19 s each on 16 vCPUs (AMD EPYC).", "PBEsol single point on the perfect supercell in our DFT code (216 atoms): 17 s on 16 vCPUs (AMD EPYC).", "RPBE single point on the perfect supercell in our DFT code (216 atoms): 21 s on 16 vCPUs (AMD EPYC).", "r²SCAN stresses of the perfect crystal, for its volume, in our DFT code (1 atoms): 7 s on 8 vCPUs (AMD EPYC).", "LAK residual resistivity in our DFT code, in which at least one calculation stopped for want of memory: 235 s on 16 vCPUs (AMD EPYC).", "LAK residual resistivity in our DFT code (216 atoms): 24 s on one H200."]}